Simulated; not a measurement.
{"formula": "RhSi4P4", "space_group": "P1", "property": "electric field gradients and quadrupole couplings", "method": {"name": "r²SCAN", "program": "dft", "known_error": "In our tests on 74 crystals, 83 quadrupole couplings of various elements lay typically 10% from the measured ones, and within 25% four times in five, though small ones can be far off."}, "notes": ["The gradients are for atoms at rest. Vzz is the tensor's principal value of largest size. A site's number counts its element's sites in the structure's order."], "caution": "Some of these results are doubtful; see the notes after them.", "structure": {"cell": {"a": 4.974, "b": 5.701, "c": 6.215, "alpha": 84.54, "beta": 67.32, "gamma": 70.11}, "sites": [["Rh", "1a", 0, 0, 0], ["Si", "1a", 0.2357, 0.351, 0.4362], ["Si", "1a", 0.3571, 0.595, 0.8888], ["Si", "1a", 0.6753, 0.7741, 0.231], ["Si", "1a", 0.8463, 0.9741, 0.6923], ["P", "1a", 0.1665, 0.024, 0.3222], ["P", "1a", 0.3442, 0.236, 0.7605], ["P", "1a", 0.6202, 0.4199, 0.1263], ["P", "1a", 0.767, 0.6496, 0.5706]], "relaxed_in": "r²SCAN", "starting_structure": "a calculated one from the Alexandria database"}, "values": {"sites": {"Rh": {"Vzz_1e21_V_per_m2": 2.24, "asymmetry": 0.91}, "Si1": {"Vzz_1e21_V_per_m2": 1.18, "asymmetry": 0.09}, "Si2": {"Vzz_1e21_V_per_m2": -4.65, "asymmetry": 0.43}, "Si3": {"Vzz_1e21_V_per_m2": -4.05, "asymmetry": 0.39}, "Si4": {"Vzz_1e21_V_per_m2": -4.4, "asymmetry": 0.28}, "P1": {"Vzz_1e21_V_per_m2": -1.85, "asymmetry": 0.56, "Vzz_axis": "at 67° to its shortest bond (to Si)"}, "P2": {"Vzz_1e21_V_per_m2": -2.6, "asymmetry": 0.5, "Vzz_axis": "towards a neighbouring Rh"}, "P3": {"Vzz_1e21_V_per_m2": -2.54, "asymmetry": 0.92, "Vzz_axis": "towards a neighbouring Rh"}, "P4": {"Vzz_1e21_V_per_m2": -1.7, "asymmetry": 1.0}}}, "ground_state": {"method": "r²SCAN", "program": "dft", "energy_above_hull_meV_per_atom": 77, "magnetic_order": "none"}, "notes_on_the_results": {"notes": ["By Löwdin's projections, P1's p orbital along the axis of Vzz holds 1.32 electrons, and the two across it 1.15 each on average; P2's p orbital along the axis of Vzz holds 1.33 electrons, and the two across it 1.15 each on average; P3's p orbital along the axis of Vzz holds 1.31 electrons, and the two across it 1.15 each on average. These counts move charge from anions to cations, so they compare only between sites with like neighbours, and to about 0.03 electron. In our tests an imbalance of under 0.2 electron followed the gradient poorly.", "At Rh, Si1, Si2, Si3 and Si4, a coarser mesh of k-points may change the gradient by up to a quarter, or by 0.04 × 10²¹ V/m² where it is small.", "Where the asymmetry is near 1, Vzz's sign and axis say little."]}, "run_times": {"this_property": ["r²SCAN single point with electric field gradients, 2 runs (9 atoms): 25 s (1,300 k-points) and 56 s (2,873 k-points) on 16 vCPUs (AMD EPYC).", "r²SCAN single point (9 atoms, 640 k-points): 20 s on 16 vCPUs (AMD EPYC).", "Together these used 27 vCPU-minutes."]}}